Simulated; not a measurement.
{"formula": "Ti4Sn(PO4)6", "space_group": "R-3", "property": "Mössbauer parameters", "of": {"nucleus": "119Sn"}, "method": {"name": "r²SCAN", "program": "dft", "known_error": "In our tests its isomer shifts missed 27 measured ones by 0.12 mm/s on average, and its splittings were typically a quarter off, and too large for tin(II)."}, "notes": ["The parameters are for atoms at rest. Velocities are for the γ ray of 23.87 keV. The splitting has the sign of eQVzz, for the excited level's tabulated quadrupole moment Q of −132 mb (Stone, IAEA, INDC(NDS)-0833, 2021).", "The isomer shift is against CaSnO₃ or SnO₂, from the density at the nucleus by a straight line that is fitted to the measured shifts of 27 sites. How well it ranks similar crystals hasn't been tested.", "Spin–orbit coupling is left out, which can move the gradients at and beside Sn. In our tests it moved some heavy elements' by next to nothing, and Bi's in Bi₂Se₃ by over half.", "The remaining notes are on the crystal's structure and ground state.", "The gap in r²SCAN is typically 20 to 30% too narrow, by our tests."], "values": {"sites": {"Sn": {"isomer_shift_mm_per_s": 4.53, "quadrupole_splitting_mm_per_s": 0.8, "Vzz_1e21_V_per_m2": -9.6, "asymmetry": 0, "Vzz_axis": "along c"}}}, "structure": {"cell": {"a": 8.359, "c": 22.544}, "sites": [["Ti", "6c", 0, 0, 0.1492], ["Ti", "6c", 0, 0, 0.3555], ["Sn", "3a", 0, 0, 0], ["P", "18f", 0.0037, 0.2856, 0.7479], ["O", "18f", 0.0102, 0.1855, 0.09], ["O", "18f", 0.0118, 0.8172, 0.194], ["O", "18f", 0.0684, 0.2169, 0.4013], ["O", "18f", 0.0729, 0.2158, 0.697]], "relaxed_in": "r²SCAN", "starting_structure": "a guess, made by putting other elements into another crystal's structure, and relaxing or resizing it with learned potentials"}, "ground_state": {"method": "r²SCAN", "program": "dft", "energy_above_hull_meV_per_atom": 0, "magnetic_order": "none"}, "notes_on_the_results": {"notes": ["By Löwdin's projections, Sn's valence shell holds 1.95 s and 0.92 p electrons, of which the p orbital along the axis of Vzz holds 0.37 electrons, and the two across it 0.27 each on average. These counts move charge from anions to cations, so they compare only between sites with like neighbours, and to about 0.03 electron. In our tests an imbalance of under 0.2 electron followed the gradient poorly. In a few test crystals an s electron was worth about +3.6 mm/s of shift, and a p electron −0.4."]}, "run_times": {"this_property": ["r²SCAN single point with electric field gradients (35 atoms, 98 k-points): 10 s on 16 vCPUs (AMD EPYC).", "r²SCAN single point (35 atoms, 98 k-points): 12 s on 16 vCPUs (AMD EPYC).", "Together these used 5.9 vCPU-minutes."]}}